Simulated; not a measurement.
{"material": "amorphous Ga₆₄Sn₂₈Hf₈ oxide", "family": "amorphous oxide semiconductors", "design": {"base": "Ga", "second": "Hf", "second_percent": 8, "third": "Sn", "third_percent": 28, "fourth": null, "fourth_percent": 0}, "nominal_atomic_percent": {"Ga": 23.88, "Hf": 2.99, "O": 62.69, "Sn": 10.45}, "method": "One cell of this glass, which learned potentials quenched from the melt and DFT then relaxed. One cell's values scatter about the glass's. Springs kept the hot anions from pairing. So fast a quench leaves more disorder than a real glass has, and the composition may really crystallise or unmix. VASP then calculated the cells in r²SCAN+rVV10 at one k-point, without spin. A cell counts as relaxed if no force is over 0.15 eV/Å. A learned potential proposes how the ions follow a strain or a field, and directions in which it slides are pinned. That can leave one cell's modulus a fifth too high. The moduli are Voigt's averages, an upper bound. Neighbours are counted within 1.32 times the cation's usual distance to its three nearest anions, and their means are over the cations. The mean bond length averages each kind of bond's median. The formation energy is from the elements' crystals and molecules, whose runs had their own cutoff and k-meshes, with no correction. The electrons' responses are plain r²SCAN's. The spectrum is of independent electrons on a finer mesh, with the empty bands raised by HSE06's shift. Tauc's line is fitted where α is 30,000 to 200,000 per cm, and no gap is given where it ends well below the cells' lowest transitions. The index is at 633 nm, from ε∞ in a finite field, with that spectrum's dispersion.", "check_against_measurements": {"summary": "Against measurements on dense films and bulk glasses of oxides and oxynitrides, this method's mean error, and its root-mean-square error in a change, were: density 1% low and 5% (45 cases); Young's modulus 18% low and 21% (29 cases); index 1% high and 3% (34 cases); dielectric constant κ 3% low and 37% (76 cases); Tauc gap 13% low and 23% (31 cases, and 1 with no value). Over amorphous materials of all sorts, they were 1% high and 2% for 50 bond lengths, and 1% high and 13% for 53 coordination numbers. No formation energy or thermal conductivity was compared.", "properties": {"density": {"bar": "met", "least_change_taken_as_resolved": "12%"}, "Young's modulus": {"bar": "missed, with an error in a change of 21% (23% among films), against a bar of 11% and 64% for predicting no change", "least_change_taken_as_resolved": "26%"}, "refractive index": {"bar": "missed, with an error in a change of 4.1% among films, against a bar of 3.5% and 19% for predicting no change", "least_change_taken_as_resolved": "7%"}, "dielectric constant κ": {"bar": "missed, with an error in a change of 37% (45% among films), against a bar of 15% and 90% for predicting no change", "least_change_taken_as_resolved": "57%"}, "mean bond length": {"bar": "missed, with an error in a change of 2.7% among films, against a bar of 2% and 22% for predicting no change", "least_change_taken_as_resolved": "4%"}, "mean coordination number": {"bar": "missed, with an error in a change of 13% (15% among films), against a bar of 10% and 69% for predicting no change", "least_change_taken_as_resolved": "17%"}}}, "atoms_in_the_cell": {"Ga": 24, "Hf": 3, "O": 64, "Sn": 11}, "density_g_per_cm3": 6.129, "youngs_modulus_gpa": 123.332, "mean_coordination": 5.132, "mean_bond_length_angstrom": 1.976, "formation_energy_ev_per_atom": -2.054, "static_dielectric_constant": 13.282, "refractive_index": 1.978, "tauc_gap_ev": 2.879, "bulk_modulus_gpa": 113.951, "shear_modulus_gpa": 46.73, "electronic_dielectric_constant": 3.776, "hse06_gap_between_levels_at_gamma_ev": 2.791, "failures": [], "structure_from_the_learned_potential": {"cubic_cell_side_angstrom": 10.741, "positions_angstrom": {"Ga": [[3.795, 3.268, 0.149], [0.455, 3.678, 10.534], [8.405, 4.762, 6.027], [3.895, 7.733, 2.477], [3.068, 10.255, 8.124], [6.269, 9.939, 7.651], [6.059, 6.322, 4.54], [2.193, 10.534, 3.947], [8.866, 8.924, 10.645], [10.285, 9.455, 2.986], [6.916, 8.934, 2.61], [10.578, 6.266, 9.85], [1.257, 1.612, 1.629], [1.331, 7.624, 7.595], [5.664, 3.169, 5.125], [1.54, 7.29, 4.312], [4.469, 9.161, 5.29], [8.962, 3.815, 8.645], [4.345, 6.35, 7.282], [1.702, 4.954, 6.875], [6.67, 1.569, 10.097], [5.857, 1.786, 2.352], [0.03, 9.889, 6.229], [5.609, 6.025, 10.217]], "Hf": [[1.484, 9.501, 0.391], [8.569, 7.453, 7.733], [2.774, 6.763, 10.298]], "O": [[0.053, 7.502, 3.252], [6.133, 1.695, 4.171], [3.513, 4.67, 7.311], [7.562, 0.282, 2.719], [10.571, 0.687, 7.275], [2.697, 1.246, 7.866], [1.665, 9.381, 7.232], [8.497, 1.183, 10.72], [9.184, 5.372, 2.418], [3.106, 8.417, 4.03], [4.474, 3.145, 1.925], [3.956, 5.123, 10.66], [10.507, 0.537, 2.448], [9.073, 7.318, 9.699], [1.658, 5.509, 3.422], [10.444, 2.962, 1.399], [5.004, 2.66, 9.697], [5.592, 0.833, 0.828], [1.842, 6.642, 5.989], [3.701, 0.162, 4.911], [9.101, 9.796, 9.046], [6.074, 10.663, 9.321], [9.636, 4.708, 10.165], [4.513, 9.563, 7.126], [5.058, 9.091, 2.071], [6.406, 4.566, 3.882], [1.699, 3.008, 2.931], [1.279, 3.343, 6.169], [0.643, 5.921, 8.116], [6.549, 4.269, 6.312], [9.441, 0.235, 5.057], [3.838, 3.415, 4.748], [6.852, 8.245, 7.861], [7.775, 6.596, 5.496], [9.92, 5.259, 4.902], [1.381, 1.186, 4.981], [7.329, 2.885, 1.804], [4.406, 6.031, 2.962], [5.682, 5.625, 8.43], [7.0, 5.337, 0.272], [8.613, 8.842, 3.545], [7.229, 8.971, 0.726], [4.788, 7.61, 10.529], [0.718, 0.475, 10.522], [2.067, 2.723, 0.251], [2.205, 10.713, 2.067], [6.179, 9.309, 4.468], [3.128, 7.22, 8.347], [7.192, 0.377, 6.69], [10.481, 2.705, 9.051], [7.011, 6.921, 2.959], [1.077, 7.958, 9.767], [2.53, 7.873, 1.262], [9.561, 2.72, 3.886], [0.788, 9.424, 4.51], [9.094, 3.164, 6.704], [10.314, 8.997, 1.089], [10.119, 8.213, 6.719], [4.947, 2.25, 6.677], [7.332, 2.891, 8.867], [4.886, 7.124, 5.7], [1.277, 5.428, 0.037], [3.298, 9.837, 9.993], [8.584, 5.453, 7.758]], "Sn": [[0.006, 4.223, 3.222], [10.37, 2.018, 5.698], [7.442, 0.153, 4.786], [3.27, 4.323, 3.102], [7.254, 4.897, 2.099], [9.992, 0.796, 9.208], [8.935, 1.642, 1.966], [5.253, 9.609, 0.099], [2.971, 1.955, 6.056], [5.565, 3.612, 8.012], [9.027, 6.862, 3.9]]}}, "structure_relaxed_by_dft": {"cubic_cell_side_angstrom": 10.713, "positions_angstrom": {"Ga": [[3.793, 3.252, 0.171], [0.455, 3.666, 10.501], [8.377, 4.749, 6.014], [3.885, 7.717, 2.461], [3.045, 10.246, 8.114], [6.249, 9.902, 7.639], [6.035, 6.3, 4.523], [2.215, 10.482, 3.926], [8.826, 8.903, 10.593], [10.261, 9.427, 2.969], [6.896, 8.91, 2.598], [10.537, 6.249, 9.845], [1.269, 1.611, 1.637], [1.317, 7.605, 7.594], [5.672, 3.154, 5.124], [1.529, 7.299, 4.309], [4.468, 9.138, 5.279], [8.924, 3.809, 8.631], [4.358, 6.367, 7.277], [1.709, 4.937, 6.864], [6.64, 1.576, 10.067], [5.853, 1.768, 2.36], [0.025, 9.862, 6.202], [5.602, 6.025, 10.203]], "Hf": [[1.47, 9.484, 0.386], [8.512, 7.436, 7.694], [2.757, 6.739, 10.284]], "O": [[0.049, 7.472, 3.21], [6.164, 1.686, 4.177], [3.534, 4.657, 7.303], [7.542, 0.276, 2.691], [10.537, 0.691, 7.245], [2.68, 1.272, 7.845], [1.649, 9.368, 7.213], [8.471, 1.177, 10.685], [9.17, 5.364, 2.413], [3.1, 8.417, 4.019], [4.475, 3.136, 1.943], [3.947, 5.112, 10.662], [10.492, 0.53, 2.422], [9.026, 7.295, 9.659], [1.665, 5.509, 3.413], [10.425, 2.955, 1.399], [4.977, 2.646, 9.669], [5.545, 0.84, 0.828], [1.84, 6.632, 5.983], [3.727, 0.184, 4.883], [9.047, 9.767, 8.982], [6.05, 10.64, 9.299], [9.59, 4.689, 10.168], [4.487, 9.544, 7.113], [5.033, 9.095, 2.079], [6.427, 4.544, 3.875], [1.708, 3.001, 2.94], [1.286, 3.34, 6.116], [0.655, 5.881, 8.121], [6.512, 4.299, 6.304], [9.435, 0.237, 5.016], [3.844, 3.41, 4.742], [6.772, 8.186, 7.882], [7.75, 6.608, 5.497], [9.9, 5.248, 4.894], [1.381, 1.155, 4.961], [7.313, 2.874, 1.784], [4.417, 6.024, 2.981], [5.682, 5.622, 8.421], [6.997, 5.296, 0.252], [8.592, 8.833, 3.559], [7.193, 8.945, 0.713], [4.758, 7.597, 10.544], [0.703, 0.46, 10.449], [2.065, 2.69, 0.243], [2.216, 10.675, 2.044], [6.176, 9.275, 4.459], [3.127, 7.216, 8.342], [7.222, 0.337, 6.68], [10.456, 2.705, 9.008], [7.003, 6.903, 2.94], [1.056, 7.933, 9.738], [2.493, 7.853, 1.272], [9.537, 2.718, 3.864], [0.794, 9.372, 4.491], [9.047, 3.135, 6.671], [10.268, 8.976, 1.071], [10.075, 8.177, 6.675], [4.955, 2.219, 6.668], [7.297, 2.885, 8.83], [4.865, 7.122, 5.675], [1.275, 5.403, 0.074], [3.276, 9.804, 9.974], [8.578, 5.445, 7.74]], "Sn": [[0.015, 4.224, 3.207], [10.357, 2.019, 5.675], [7.445, 0.133, 4.768], [3.269, 4.321, 3.105], [7.249, 4.882, 2.082], [9.942, 0.796, 9.16], [8.919, 1.639, 1.956], [5.229, 9.599, 0.107], [2.978, 1.936, 6.024], [5.517, 3.617, 7.99], [9.006, 6.853, 3.904]]}}, "run_times": ["melt and quench on the learned potential PET-MAD-S 1.6 (with VASP's single points, to correct its pressure), 5 runs (99 to 102 atoms): 2,095 to 5,019 s each on 16 vCPUs (AMD EPYC, Intel Xeon).", "r²SCAN+rVV10 relaxation in VASP, 6 runs (99 to 102 atoms): 752 to 3,078 s each on 16 vCPUs (AMD EPYC, Intel Xeon).", "r²SCAN response to a field in VASP, 4 runs (99 to 102 atoms): 1,623 to 2,803 s each on 16 vCPUs (AMD EPYC, Intel Xeon).", "r²SCAN+rVV10 force constants in VASP, 4 runs (99 to 102 atoms): 1,640 to 2,325 s each on 16 vCPUs (AMD EPYC, Intel Xeon).", "r²SCAN+rVV10 elastic constants in VASP, 6 runs (99 to 102 atoms): 2,255 to 3,085 s each on 16 vCPUs (AMD EPYC, Intel Xeon).", "HSE06 levels in VASP, 4 runs (99 to 102 atoms): 358 to 703 s each on 16 vCPUs (AMD EPYC, Intel Xeon).", "r²SCAN optical spectrum in VASP, 4 runs (99 to 102 atoms): 1,313 to 2,394 s each on 16 vCPUs (AMD EPYC, Intel Xeon).", "melt and quench on the learned potential PET-MAD-S 1.6 (102 atoms): 4,648 s on 4 vCPUs (Intel Xeon)."]}